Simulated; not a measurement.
{"formula": "Pd8CuAg2", "space_group": "C2/m", "property": "orbital make-up of the electronic states", "method": {"name": "r²SCAN, with Löwdin's projections of the states", "program": "our DFT code", "known_error": "In our tests on 61 crystals, our DFT code and VASP agreed within 0.05 eV on a centre and 1 point on a share nine times in ten, but another choice of orbitals often changes a share by 10 to 60% of itself, and typically moves a centre by 0.1 eV, or by 0.3 for an early metal's d and 0.7 for a metal's p."}, "notes": ["Our DFT code projects the states on free atoms' orbitals, made orthogonal by Löwdin's method, and our own script averages over energy, so counts and shares are approximate.", "A shell's centre is the mean energy of the middle 80% of its filled states, over all its element's atoms, and its marks are the means around their 10% and 90% points. Its count includes its share of the bonds, so a formally empty shell has one too.", "Energies are from the Fermi level, and states are counted down to −12 eV. A shell may have gaps between its marks, so its centre is a mean and needn't be a level. Weight in a distant band can pull a mark far out, and the centre too.", "Densities of states are of both spins, and are converged to about 5%, except beside narrow peaks and in dips. Those at the Fermi level are averaged over about 0.1 eV, so beside a steep edge they take in its tail.", "The rest of the states lies in shells that aren't named, such as most elements' outer s, or in no orbital, as between the atoms. Most metals' empty p shells aren't projected on, so their neighbours' counts and shares take in part of that weight."], "caution": "The crystal's structure or ground state is in some doubt; see the notes after the results.", "values": {"filled_shells": {"Pd 4d": {"electrons_per_atom": 9.3, "centre_eV": -2.34, "lower_mark_eV": -4.5, "upper_mark_eV": -0.5}, "Cu 3d": {"electrons_per_atom": 9.8, "centre_eV": -1.86, "lower_mark_eV": -3.5, "upper_mark_eV": -0.6}, "Ag 4d": {"electrons_per_atom": 9.8, "centre_eV": -4.25, "lower_mark_eV": -5.4, "upper_mark_eV": -2.0}}, "states_at_the_fermi_level_per_eV_per_atom": 0.96, "mean_states_per_eV_per_atom_in_ranges_from_the_fermi_level": {"−1.5 to 0 eV": 1.85, "−0.3 to 0 eV": 1.44, "0 to 0.3 eV": 0.73, "0 to 1.5 eV": 0.34}, "shares_at_the_fermi_level_percent": {"Pd 4d": 86, "Cu 3d": 3, "Ag 4d": 2, "the rest": 9}, "states_at_the_fermi_level_per_eV_per_atom_of_its_element": {"Pd 4d": 1.13, "Cu 3d": 0.31, "Ag 4d": 0.11}}, "structure": {"cell": {"a": 14.177, "b": 3.877, "c": 6.257, "beta": 105.73}, "sites": [["Pd", "4i", 0.0871, 0, 0.4437], ["Pd", "4i", 0.1789, 0, 0.9093], ["Pd", "4i", 0.3691, 0, 0.8275], ["Pd", "4i", 0.4552, 0, 0.2698], ["Cu", "2a", 0, 0, 0], ["Ag", "4i", 0.2732, 0, 0.363]], "relaxed_in": "r²SCAN", "starting_structure": "a calculated one from the Alexandria database"}, "ground_state": {"method": "r²SCAN", "program": "our DFT code", "energy_above_hull_meV_per_atom": 16, "magnetic_order": "ferromagnetic", "kind_of_order_is_decided_in_this_method": false}, "notes_on_the_results": {"notes": ["Within 1.5 eV of the Fermi level the density of states, per eV and atom and averaged over about 0.1 eV, is highest (2.05) at the lower end of that range. Within 1.5 eV of the Fermi level it is lowest (0.22) at +0.60 eV.", "The remaining notes are on the crystal's structure and ground state.", "The magnetic order is undecided, since the lowest states are too close to rank with confidence. DFT often gives a metal weak moments that the real one lacks, so this one's may not be real."]}, "run_times": {"this_property": ["Our DFT code, r²SCAN single point with density of states (11 atoms, 600 k-points, 3,564-point k-mesh for the density of states, spin-polarised): 3.5 min on 16 vCPUs (AMD EPYC)."]}}